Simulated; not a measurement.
{"formula": "Y3SnS2", "space_group": "P-3m1", "property": "Mössbauer parameters", "of": {"nucleus": "119Sn"}, "method": {"name": "r²SCAN", "program": "dft", "known_error": "In our tests its isomer shifts missed 27 measured ones by 0.12 mm/s on average, and its splittings were typically a quarter off, and too large for tin(II)."}, "notes": ["The parameters are for atoms at rest. Velocities are for the γ ray of 23.87 keV. The splitting has the sign of eQVzz, for the excited level's tabulated quadrupole moment Q of −132 mb (Stone, IAEA, INDC(NDS)-0833, 2021).", "The isomer shift is against CaSnO₃ or SnO₂, from the density at the nucleus by a straight line that is fitted to the measured shifts of 27 sites. How well it ranks similar crystals hasn't been tested.", "Spin–orbit coupling is left out, which can move the gradients at and beside Sn. In our tests it moved some heavy elements' by next to nothing, and Bi's in Bi₂Se₃ by over half."], "caution": "The crystal's structure or ground state is in some doubt; see the notes after the results.", "values": {"sites": {"Sn": {"isomer_shift_mm_per_s": 2.0, "quadrupole_splitting_mm_per_s": 1.34, "Vzz_1e21_V_per_m2": -16.2, "asymmetry": 0, "Vzz_axis": "along c"}}}, "structure": {"cell": {"a": 3.99, "c": 10.368}, "sites": [["Y", "1a", 0, 0, 0], ["Y", "2d", "1/3", "2/3", 0.3042], ["Sn", "1b", 0, 0, 0.5], ["S", "2d", "1/3", "2/3", 0.8477]], "relaxed_in": "r²SCAN", "starting_structure": "a guess, made by putting other elements into another crystal's structure, and relaxing or resizing it with learned potentials"}, "ground_state": {"method": "r²SCAN", "program": "dft", "energy_above_hull_meV_per_atom": 86, "magnetic_order": "none"}, "notes_on_the_results": {"notes": ["By Löwdin's projections, Sn's valence shell holds 1.39 s and 3.15 p electrons, of which the p orbital along the axis of Vzz holds 1.20 electrons, and the two across it 0.97 each on average. These counts move charge from anions to cations, so they compare only between sites with like neighbours, and to about 0.03 electron. In our tests such counts followed large changes of a gradient, but not always those of about 10%. In a few test crystals an s electron was worth about +3.6 mm/s of shift, and a p electron −0.4.", "The remaining notes are on the crystal's structure and ground state.", "Another structure of this formula, one built by analogy with a form of Y₃SiS₂, in space group Immm, lies 30 meV per atom below the crystal."]}, "run_times": {"this_property": ["r²SCAN single point with electric field gradients (6 atoms, 3,087 k-points): 5 s on 16 vCPUs (AMD EPYC).", "r²SCAN single point with electric field gradients (6 atoms, 1,458 k-points): 24 s on 4 vCPUs (Intel Xeon).", "r²SCAN single point (6 atoms, 735 k-points): 26 s on 4 vCPUs (Intel Xeon).", "Together these used 4.7 vCPU-minutes."]}}